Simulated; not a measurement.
{"material": "amorphous SiO₂/largely crystalline HfO₂ with an oxide layer of 75% Ca and 25% Ti", "family": "dipole layers between amorphous silica and largely crystalline hafnia", "design": {"dopant": "Ti", "codopant": "Ca", "share": 75}, "added_cations_1e14_per_cm2": {"Ca": 5.44, "Ti": 1.81}, "method": "Learned potentials made this structure. NEP89 quenched the two films, and PET-MAD relaxed them, and then, with every mass set to 25 u, melted the middle of the stack at 5000 K, held it at 3200 K for 4.5 ps, cooled it to 1400 K in 9 ps and then to 100 K, and relaxed it. r²SCAN at 500 eV (PAW, Γ point, dipole correction) then relaxed it for up to 12 steps, towards 0.12 eV/Å. Atoms tagged 0 stayed where the potentials put them, and those tagged 2 moved as one body. The undoped stacks' and crystalline oxides' values were calculated beforehand in the DFT code, with the same PAW files. A threshold shift is the vacuum step of a blank, which is the same stack with a layer of HfO₂, less this stack's.", "check_against_measurements": "This method missed its check: for six elements, differences between mean shifts were 0.32 V off, where 0.25 was allowed and predicting no change gives 0.44. That supports a large change's direction, and not its size. The other quantities are unchecked. No measured shift was compared for Ca. Measured with Ti alone, in other stacks: about +0.25 V for 1 nm of its oxide (Maeng et al., Applied Physics Letters 96, 082905, 2010).", "limits": "There is no silicon channel, gate metal or fixed charge, and the layer was put at the interface by hand. The potentials have no explicit long-range electrostatics. PET-MAD's energies favour large dipoles more than r²SCAN's do, so it probably exaggerates differences between layers. The slab's free faces can set its gap. The melt's height is fixed by an assumed volume for each oxide, which the added thickness mostly repeats.", "note": "This is one small glass. Its step scatters from glass to glass by 0.6 to 1.2 V, depending on the layer, so only the mean of many is a prediction. A state's shares are as the DFT code divides it among the atoms, and another division would give other shares.", "zero_of_the_shifts": "The blank only adds HfO₂ to HfO₂, which should shift nothing, yet its vacuum step lies 0.26 ± 0.05 V from that of the stack with no layer, for an unknown cause. So the zero of these shifts is unsure by about that much, and those from the blank were mostly more negative than the measured ones.", "threshold_shift_of_all_cells_V": {"mean": -0.563, "standard_error": 0.072, "cells": 128, "mean_from_the_stack_with_no_layer": -0.298}, "r2SCAN": {"vacuum_step_hafnia_less_silica_eV": -1.708, "slab_gap_eV": 3.654, "highest_filled_state_shares": {"O": 0.94, "Si": 0.04, "Hf": 0.0, "Ca": 0.02, "Ti": 0.0}, "lowest_empty_state_shares": {"O": 0.21, "Si": 0.02, "Hf": 0.01, "Ca": 0.01, "Ti": 0.75}, "threshold_shift_V": 0.479, "largest_force_left_eV_per_angstrom": 0.077, "dopants": {"Ca": {"effective_coordination_number": 4.52, "oxygen_bond_angstrom": 2.318, "share_of_its_oxygens_on_Si": 0.45, "share_of_its_oxygens_on_Hf": 0.59}, "Ti": {"effective_coordination_number": 4.14, "oxygen_bond_angstrom": 1.851, "share_of_its_oxygens_on_Si": 0.62, "share_of_its_oxygens_on_Hf": 0.25}}, "Si_O_Si_bridges": 41, "oxygens_on_one_Si": 14, "O_O_bonds": 0}, "structure_from_the_learned_potentials": {"cell_angstrom": [10.5, 10.5, 29.0], "elements": "O Si O O Si Si O O O O O Si O Si O Si O O Si O O O O Si Si O Si O Si O Si O O O Si Si O O Si O O O Si O Si O Si Si Si O O O Si Si O O O Si O O O O O O O Si O O O O O O O O O Hf Hf O O O O O O O O Hf O O O O O O O Hf O O O O O O Hf Hf O O O O Hf O Hf Hf O O O Hf Hf O O O O Hf O O O Hf O Hf O O O Hf Hf Hf O Hf O Hf O Hf Hf Hf Hf O O Hf Ca Ca Ca Ti O O O Ca O O Ti Ca Ca O O O O O", "tags": "100000110010011000101101101111001010101110010001001100001110001000001010212211122222122112221212211112211111122111121221112122222222221111221111111111111111111111", "positions_angstrom": [[8.269, 9.523, 9.86], [5.124, 1.172, 6.457], [5.323, 3.706, 8.795], [8.865, 1.651, 6.16], [7.66, 2.62, 6.679], [10.136, 1.412, 7.13], [3.091, 7.747, 16.658], [4.169, 0.164, 10.591], [8.237, 4.099, 6.427], [4.528, 6.225, 8.801], [9.992, 6.817, 13.069], [8.641, 9.618, 8.287], [7.549, 8.554, 5.436], [1.234, 0.409, 14.476], [2.708, 0.822, 15.053], [0.167, 6.698, 8.821], [8.772, 8.165, 7.585], [3.753, 8.69, 9.262], [3.004, 10.029, 9.648], [9.89, 0.076, 8.009], [2.55, 6.385, 14.404], [5.835, 2.128, 15.545], [0.75, 8.021, 8.025], [3.432, 6.425, 15.8], [9.773, 7.652, 11.738], [2.434, 0.303, 8.321], [7.254, 8.756, 10.884], [4.948, 6.013, 15.436], [2.279, 3.709, 11.081], [3.281, 4.58, 10.187], [5.025, 7.752, 8.846], [9.002, 6.321, 5.617], [5.904, 1.981, 10.574], [10.246, 2.674, 8.159], [0.597, 10.46, 11.469], [6.013, 2.256, 8.992], [10.124, 9.234, 11.898], [3.163, 4.462, 7.398], [10.127, 2.581, 9.882], [5.367, 10.199, 14.457], [6.772, 9.751, 12.093], [3.552, 1.296, 6.077], [1.809, 5.321, 7.096], [0.912, 3.461, 10.311], [9.44, 5.14, 6.645], [1.423, 5.681, 8.649], [2.34, 0.419, 6.711], [6.737, 9.588, 13.772], [8.935, 7.883, 5.976], [7.305, 10.165, 7.563], [1.781, 9.745, 10.645], [6.727, 8.062, 14.226], [4.047, 4.688, 8.79], [1.264, 8.144, 6.476], [5.156, 1.198, 8.095], [0.493, 4.634, 6.375], [6.112, 8.032, 10.016], [4.485, 1.522, 11.353], [10.428, 1.067, 10.514], [9.471, 5.82, 8.123], [0.996, 1.225, 6.305], [10.416, 8.448, 5.572], [8.022, 10.414, 14.386], [2.024, 6.709, 6.229], [6.22, 2.295, 5.967], [6.49, 9.203, 6.514], [7.465, 2.416, 8.283], [5.609, 8.139, 7.37], [10.376, 7.075, 10.348], [2.268, 9.375, 6.189], [8.798, 3.05, 10.609], [5.518, 10.246, 5.78], [4.619, 4.955, 23.515], [0.29, 3.382, 17.733], [7.104, 10.204, 21.747], [8.578, 3.204, 23.134], [9.822, 6.832, 19.43], [5.811, 8.479, 19.981], [2.892, 10.353, 18.324], [1.854, 3.201, 21.748], [4.621, 8.453, 23.511], [7.101, 3.205, 21.751], [9.826, 3.213, 21.547], [4.622, 1.454, 23.512], [8.632, 5.212, 19.112], [5.989, 4.955, 22.041], [4.579, 10.206, 21.554], [0.76, 6.695, 17.94], [2.743, 5.107, 16.512], [1.854, 6.701, 21.75], [2.179, 1.449, 23.562], [9.874, 1.456, 23.5], [8.221, 1.318, 19.703], [0.74, 4.951, 22.033], [5.764, 10.241, 17.823], [7.433, 8.455, 23.562], [2.178, 4.949, 23.563], [8.222, 3.015, 17.843], [0.622, 8.53, 19.894], [2.778, 2.936, 18.538], [5.69, 4.134, 15.006], [0.743, 8.45, 22.031], [4.575, 6.706, 21.556], [8.948, 8.052, 15.954], [8.639, 8.37, 19.158], [5.06, 1.627, 12.837], [6.887, 1.426, 18.171], [6.751, 4.222, 13.397], [4.814, 6.753, 19.481], [0.744, 1.45, 22.03], [7.434, 1.453, 23.561], [0.319, 1.447, 19.744], [5.688, 3.279, 17.907], [9.526, 10.178, 19.298], [9.62, 3.094, 19.395], [2.179, 8.452, 23.562], [1.123, 0.641, 12.863], [7.103, 6.704, 21.752], [1.856, 10.202, 21.745], [9.418, 9.918, 15.843], [6.03, 6.594, 17.898], [0.525, 4.852, 19.929], [9.872, 4.956, 23.507], [7.042, 4.838, 17.979], [9.874, 8.452, 23.502], [8.58, 6.702, 23.135], [4.574, 3.209, 21.556], [9.826, 6.705, 21.546], [7.432, 4.954, 23.565], [3.324, 3.2, 23.14], [8.58, 10.202, 23.132], [5.991, 1.453, 22.04], [9.83, 10.205, 21.546], [3.326, 10.2, 23.138], [5.873, 4.921, 19.928], [4.421, 3.389, 19.462], [0.293, 9.869, 17.643], [1.751, 4.738, 18.232], [3.326, 6.7, 23.14], [5.992, 8.454, 22.04], [4.549, 10.006, 19.38], [3.759, 3.403, 14.554], [5.414, 1.465, 19.803], [1.881, 8.578, 18.148], [7.818, 6.283, 13.665], [9.466, 3.275, 15.903], [7.482, 2.43, 12.196], [4.514, 1.332, 14.602], [7.419, 4.811, 15.999], [0.528, 4.528, 14.931], [8.386, 0.207, 17.414], [6.606, 8.318, 16.569], [3.112, 2.321, 11.236], [2.006, 4.346, 12.517], [2.189, 4.525, 14.31], [0.397, 7.077, 15.076], [1.544, 1.398, 17.494], [8.116, 7.56, 11.58], [3.399, 5.262, 19.318], [0.736, 9.401, 14.869], [0.124, 1.291, 15.34], [3.378, 8.165, 19.415]]}, "structure_after_r2SCAN": {"cell_angstrom": [10.5, 10.5, 29.0], "elements": "O Si O O Si Si O O O O O Si O Si O Si O O Si O O O O Si Si O Si O Si O Si O O O Si Si O O Si O O O Si O Si O Si Si Si O O O Si Si O O O Si O O O O O O O Si O O O O O O O O O Hf Hf O O O O O O O O Hf O O O O O O O Hf O O O O O O Hf Hf O O O O Hf O Hf Hf O O O Hf Hf O O O O Hf O O O Hf O Hf O O O Hf Hf Hf O Hf O Hf O Hf Hf Hf Hf O O Hf Ca Ca Ca Ti O O O Ca O O Ti Ca Ca O O O O O", "tags": "100000110010011000101101101111001010101110010001001100001110001000001010212211122222122112221212211112211111122111121221112122222222221111221111111111111111111111", "positions_angstrom": [[8.29, 9.502, 9.862], [5.124, 1.172, 6.457], [5.323, 3.706, 8.795], [8.865, 1.651, 6.16], [7.66, 2.62, 6.679], [10.136, 1.412, 7.13], [3.348, 7.672, 16.462], [4.175, 0.108, 10.606], [8.237, 4.099, 6.427], [4.528, 6.225, 8.801], [10.092, 6.768, 13.031], [8.641, 9.618, 8.287], [7.549, 8.554, 5.436], [1.432, 0.315, 14.39], [2.881, 0.733, 15.01], [0.167, 6.698, 8.821], [8.772, 8.165, 7.585], [3.753, 8.69, 9.262], [3.003, 10.019, 9.639], [9.89, 0.076, 8.009], [2.859, 6.242, 14.275], [6.079, 1.989, 15.455], [0.75, 8.021, 8.025], [3.756, 6.334, 15.659], [9.81, 7.634, 11.734], [2.434, 0.303, 8.321], [7.296, 8.702, 10.88], [5.268, 5.902, 15.315], [2.33, 3.659, 11.055], [3.29, 4.599, 10.192], [5.025, 7.752, 8.846], [9.002, 6.321, 5.617], [5.945, 1.926, 10.554], [10.246, 2.674, 8.159], [0.619, 10.434, 11.447], [6.013, 2.256, 8.992], [10.138, 9.224, 11.914], [3.163, 4.462, 7.398], [10.149, 2.574, 9.876], [5.52, 10.095, 14.422], [6.877, 9.683, 12.124], [3.552, 1.296, 6.077], [1.809, 5.321, 7.096], [0.96, 3.417, 10.297], [9.44, 5.14, 6.645], [1.423, 5.681, 8.649], [2.34, 0.419, 6.711], [6.905, 9.483, 13.793], [8.935, 7.883, 5.976], [7.305, 10.165, 7.563], [1.761, 9.704, 10.594], [6.93, 7.972, 14.279], [4.047, 4.688, 8.79], [1.264, 8.144, 6.476], [5.156, 1.198, 8.095], [0.493, 4.634, 6.375], [6.119, 8.027, 10.02], [4.537, 1.464, 11.334], [10.418, 1.059, 10.536], [9.471, 5.82, 8.123], [0.996, 1.225, 6.305], [10.416, 8.448, 5.572], [8.206, 10.285, 14.405], [2.024, 6.709, 6.229], [6.22, 2.295, 5.967], [6.49, 9.203, 6.514], [7.465, 2.416, 8.283], [5.609, 8.139, 7.37], [10.414, 7.082, 10.343], [2.268, 9.375, 6.189], [8.826, 3.07, 10.585], [5.518, 10.246, 5.78], [4.998, 4.732, 23.415], [0.648, 3.19, 17.637], [7.482, 9.98, 21.648], [8.957, 2.981, 23.034], [10.204, 6.616, 19.338], [6.169, 8.255, 19.878], [3.216, 10.167, 18.289], [2.232, 2.978, 21.649], [5.0, 8.23, 23.412], [7.479, 2.982, 21.652], [10.204, 2.989, 21.447], [5.0, 1.231, 23.412], [9.011, 5.001, 19.01], [6.367, 4.732, 21.942], [4.957, 9.983, 21.455], [1.118, 6.498, 17.852], [3.105, 5.03, 16.431], [2.232, 6.478, 21.651], [2.558, 1.226, 23.462], [10.252, 1.233, 23.401], [8.594, 1.108, 19.636], [1.119, 4.728, 21.934], [6.08, 10.056, 17.739], [7.812, 8.232, 23.463], [2.557, 4.725, 23.464], [8.574, 2.794, 17.762], [0.994, 8.323, 19.796], [3.163, 2.745, 18.368], [5.944, 3.986, 14.978], [1.122, 8.227, 21.932], [4.954, 6.483, 21.456], [9.273, 7.882, 15.878], [9.01, 8.143, 19.068], [5.145, 1.532, 12.8], [7.237, 1.214, 18.126], [6.933, 4.085, 13.348], [5.176, 6.526, 19.387], [1.122, 1.227, 21.931], [7.813, 1.23, 23.462], [0.696, 1.23, 19.638], [6.038, 3.069, 17.819], [9.886, 9.959, 19.208], [10.003, 2.88, 19.297], [2.558, 8.229, 23.462], [1.254, 0.616, 12.798], [7.481, 6.48, 21.652], [2.235, 9.978, 21.646], [9.69, 9.756, 15.755], [6.377, 6.36, 17.799], [0.91, 4.639, 19.83], [10.25, 4.733, 23.408], [7.398, 4.619, 17.913], [10.252, 8.229, 23.403], [8.958, 6.479, 23.036], [4.952, 2.986, 21.457], [10.205, 6.482, 21.447], [7.81, 4.73, 23.465], [3.703, 2.977, 23.041], [8.958, 9.979, 23.032], [6.369, 1.23, 21.94], [10.208, 9.981, 21.447], [3.704, 9.977, 23.038], [6.249, 4.693, 19.831], [4.769, 3.172, 19.362], [0.628, 9.684, 17.53], [2.118, 4.545, 18.119], [3.704, 6.477, 23.041], [6.37, 8.231, 21.94], [4.89, 9.785, 19.292], [3.992, 3.287, 14.535], [5.786, 1.248, 19.725], [2.218, 8.398, 18.033], [7.964, 6.17, 13.688], [9.761, 3.157, 15.814], [7.565, 2.31, 12.144], [4.703, 1.213, 14.576], [7.726, 4.618, 15.92], [0.815, 4.47, 14.977], [8.687, -0.065, 17.384], [7.044, 8.171, 16.64], [3.197, 2.295, 11.163], [2.088, 4.222, 12.525], [2.452, 4.402, 14.282], [0.698, 6.954, 14.947], [1.891, 1.201, 17.396], [8.16, 7.498, 11.561], [3.757, 5.03, 19.248], [0.981, 9.285, 14.725], [0.316, 1.149, 15.286], [3.754, 7.922, 19.232]]}, "run_times": ["melt and quench of 2 cells with the learned potential PET-MAD, 64 runs (162 atoms): 3,599 to 6,695 s each on 4 vCPUs (AMD EPYC, Intel Xeon).", "r²SCAN relaxation, 128 runs (162 atoms): 122 to 796 s each on 16 vCPUs (AMD EPYC, Intel Xeon).", "HSE06 single point, 4 runs (162 atoms): 448 to 781 s each on 16 vCPUs (AMD EPYC, Intel Xeon)."]}